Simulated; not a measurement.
{"formula": "KBiO3", "space_group": "Pn-3", "property": "relaxed structure and formation energy", "method": {"name": "r²SCAN", "program": "dft", "known_error": "On oxides and halides in our tests, it missed measured formation enthalpies by 0.07 eV per atom and volumes by 1% on average. Its competing phases and elements may have used any of our builds. Put on one zero, their energies agreed within 0.13 meV per atom in nine of ten, but about one magnetic run in fifty ended in another state."}, "notes": ["A learned potential took the relaxation's first steps, and DFT finished it. No distortion of lower symmetry was looked for, except any that an order of spins or orbitals brings, so the crystal may be unstable against one.", "The values with spin–orbit coupling rest on a further run, with no atom moved. All the others leave it out. In our tests on four compounds of Pb, formation energies lay 0.12 eV per atom below measured enthalpies on average without the coupling, and 0.03 below with it.", "The hull is built from a list of measured and predicted phases of these elements, in the same method. Most of those were relaxed by a learned potential and then loosely by DFT, which in a few left the potential's cell as it was.", "Without spin–orbit coupling, which lowers free atoms of Tl, Pb, Bi and Po, the cohesive energy is too high.", "A label such as K1 counts that element's sites, in the structure's order.", "The formation energy is relative to bcc K, rhombohedral Bi and O₂ molecules.", "A real form can lie above another if it is made at high pressure or temperature. DFT can also misrank two forms, as r²SCAN puts rutile above anatase, and hcp Co above bcc.", "The gap in r²SCAN is typically 20 to 30% too narrow, by our tests."], "values": {"formation_energy_eV_per_atom": -1.284, "energy_above_hull_meV_per_atom": 6, "cohesive_energy_eV_per_atom": 3.61, "band_gap_eV": 1.17, "gap_is_direct": true, "least_direct_gap_eV": 1.17, "density_g_per_cm3": 5.83, "volume_Å3_per_atom": 16.86, "magnetic_order": "none", "formation_energy_with_spin_orbit_eV_per_atom": -1.191, "band_gap_with_spin_orbit_eV": 1.21, "least_direct_gap_with_spin_orbit_eV": 1.21, "dimensions_of_bonding": 3, "is_polar": false, "nearest_neighbours_Å": {"Bi–O": 2.09, "K–O": 2.71}, "neighbours": {"K1": "6 O at 2.71 Å", "K2": "6 O (3 at 2.72 and 3 at 3.02 Å) [3 more O at 3.47 Å]", "Bi": "6 O (2 at 2.09 and 4 at 2.13 Å) [BiO₆ octahedron, angles 82 to 104°]", "O1": "2 Bi at 2.13 Å (98° apart) and 2 K at 3.02 Å", "O2": "2 Bi at 2.09 and 2.13 Å (127° apart) and 2 K at 2.71 and 2.72 Å"}, "shortest_distances_of_other_pairs_Å": {"Bi–Bi": 3.21, "K–K": 3.28, "K–Bi": 3.66}, "lowest_mixture_of_other_formulas": [{"formula": "K7Bi9O24", "space_group": "C2/m", "share_of_atoms": 0.857, "formation_energy_eV_per_atom": -1.25, "structure_is_from": "the Materials Project"}, {"formula": "KO2", "space_group": "P2_1/c", "share_of_atoms": 0.086, "formation_energy_eV_per_atom": -0.941, "structure_is_from": "the Materials Project"}, {"formula": "K3BiO4", "space_group": "P-1", "share_of_atoms": 0.057, "formation_energy_eV_per_atom": -1.434, "structure_is_from": "the Materials Project"}], "energy_above_that_mixture_meV_per_atom": -50}, "measured": ["Measured on KBiO3 (phase not stated): band gap 2.04 eV."], "structure": {"origin_choice": 2, "cell": {"a": 10.038}, "sites": [["K", "4b", 0, 0, 0], ["K", "8e", 0.4058, 0.4058, 0.4058], ["Bi", "12g", 0.09, 0.75, 0.25], ["O", "12f", 0.6103, 0.25, 0.25], ["O", "24h", 0.0375, 0.086, 0.747]], "relaxed_in": "r²SCAN", "before_relaxation": {"source": "a calculated one from the Materials Project", "space_group": "Pn-3", "origin_choice": 2, "cell": {"a": 10.067}, "sites": [["K", "4b", 0, 0, 0], ["K", "8e", 0.4056, 0.4056, 0.4056], ["Bi", "12g", 0.09, 0.75, 0.25], ["O", "12f", 0.6096, 0.25, 0.25], ["O", "24h", 0.0374, 0.0845, 0.747]]}}, "notes_on_the_results": {"notes": ["Through its 6 O, Bi shares an edge with 1 Bi, and corners with 4 Bi (Bi–O–Bi 127°). That count leaves out K.", "The crystal lies 6 meV per atom above another structure of this formula, one built by analogy with a form of KSbO₃, in space group R-3. That structure has a formation energy of −1.290 eV per atom and 17.1 Å³ per atom, and is listed with 10 atoms in its primitive cell. On its own mesh of k-points, that structure's gap is 1.8 eV in r²SCAN.", "The relaxed crystal is itself among the listed phases, one from the Materials Project, and the Materials Project or the COD lists a sample in its space group.", "No moments survive from a start with parallel spins.", "The band gap is direct, at Γ."]}, "run_times": {"relaxation_and_ground_state": ["The learned potential PET-MAD, first guess at the structure, which DFT may not use (60 atoms): 17 s on 4 vCPUs (AMD EPYC).", "r²SCAN single point, 2 runs (60 atoms): 14 s (3×3×3 k-mesh, spin-polarised) and 14 s (54 k-points) on 16 vCPUs (AMD EPYC).", "r²SCAN single point (60 atoms, 2×2×2 k-mesh): 41 s on 4 vCPUs (Intel Xeon).", "r²SCAN relaxation (60 atoms, 3×3×3 k-mesh, 4 steps): 23 s on 16 vCPUs (Intel Xeon).", "r²SCAN single point with band energies, 2 runs (60 atoms, 3×3×3 k-mesh): 10 s (bands at 2 k-points) and 17 s (bands at 18 k-points) on 16 vCPUs (AMD EPYC).", "r²SCAN+SOC single point with band energies (60 atoms, 2×2×2 k-mesh, bands at 7 k-points): 46 s on 16 vCPUs (AMD EPYC).", "Together these used 37 vCPU-minutes."]}}